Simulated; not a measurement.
{"film": "amorphous InGaZnO₄ of low density (5.24 g/cm³)", "defect": "one added H", "series": "Added H atoms in amorphous InGaZnO₄ of low density (5.24 g/cm³), from site to site", "method": "Plane-wave PAW DFT in our DFT code, at the one k-point (¼, ¼, ¼) and at the film's own fixed lattice. r²SCAN found the structures, with the middle of a smooth cutoff at 330 eV in the searches and then at 540 eV. HSE06, DD-PBE0 and HISS are single points at those structures, at 510 eV. DD-PBE0 has 1/ε∞ = 0.307 of exact exchange, by the film's calculated ε∞, and HISS is a double range-separated hybrid. An even number of electrons was relaxed without spin, and then tested for a lower magnetic state in r²SCAN, but in the hybrids only at saddles with a narrow gap. \"HSE06, relaxed\" is no single point, but has each structure converged again in HSE06. At each charge DFT relaxed starting structures about the site, and for a full shell that stayed there a learned potential proposed more. The lowest form at the site was taken, which needn't be the lowest in the cell. Where hops were searched, it then settled, step by step, into any lower minimum that it reaches with its electrons kept, either over less than 0.2 eV or, if that minimum is no hop away, by a way no higher than its lowest hop. Values are for the settled form unless they say otherwise. H was searched throughout one sphere, of radius 3.5 Å about an O, so its forms lie at different places. At +1 it's a hydroxyl. At −1 it was searched as H⁻ on metal, and separately as a hydroxyl beside two electrons that metals trap within 4.2 Å of the H, and a level takes the lower of those in each method unless it says otherwise. That second search mostly began by drawing two metals together as the O between them made way. It had no learned potential, hops or settling, so how fast its form arises is unknown, and charge 0 wasn't started from it. A hop moves an O or H by over 1.5 Å to another site, or changes what an H is bonded to. It keeps any trapped electrons at every minimum and saddle on its way, and in r²SCAN has a barrier back of at least 0.15 eV. Its barrier is r²SCAN's highest saddle over the start, with no zero-point energy or correction for images. Where it has several, those within 0.1 eV of that one were tested too, and some lower ones, as where its prefactor is large. Its rate adds the waiting time over any of them that lengthens the wait by a quarter or more in some method. An untested one may still be the slowest. A rate is along that one way, and counts no time in any minimum but the start. A hop's end may fall further. A single hop may be undone, so these aren't the activation energies of diffusion. Climbing-image nudged elastic bands (NEBs) ran towards the likeliest neighbouring minima. A saddle was sought at each hump, and any that converged was relaxed down both sides, until saddles, or NEBs with no hump, joined the two ends, or a few rounds had run. The lowest hops found are given, with each sort of end in turn. Rates are from harmonic transition-state theory with quantum modes and no thermal expansion, times Skodje and Truhlar's tunnelling factor for a parabolic barrier. A prefactor is one saddle's rate divided by exp(−barrier/kT), so it includes the zero-point energy, which the barrier leaves out. Every method's rate has r²SCAN's prefactor, in which any other mode within 15 cm⁻¹ of zero counts as 15. The modes are the whole cell's, at the lower cutoff. Structures and charges are r²SCAN's. In, Ga and Zn count as bonded to O within 2.65, 2.35 and 2.5 Å, and to H within 2.45, 2.2 and 2.25. A bond to O is broken or made if it passes that by 0.15 Å on both sides. Coordinates are in Å from the O, the vacant site, the H or the middle of two H.", "film's_making": "The film is modelled by 8 cubic, periodic and stoichiometric cells of 168 atoms, with no surface and no hydrogen of their own. A learned potential cooled each from a melt, at 10 K/ps from 1,900 to 700 K, in a swollen box that it then released, which left it less dense, with wider voids. r²SCAN relaxed the cells to zero pressure, though a cube keeps a shear stress of about 1 GPa, and aged them: it put a vacancy (neutral, and +2) or a proton at each O, or a hydride beside each metal atom, relaxed, undid that and relaxed again, and kept any form that was over 0.04 eV lower with no O–O or metal–metal bond. A wider search can still find lower ones. A sputtered or ALD film isn't made so, and its structure may differ.", "known_errors": "At 34 sites r²SCAN's search was repeated with twice the effort and another seed. Of their 50 lowest barriers, 37 stayed within 0.05 eV. The rest moved by a median of 24%, and three several-fold, mostly as the defect began in another form. At the full cutoff and with opposite finite differences, 12 hops' r²SCAN prefactors moved by 0.08 of a decade (root mean square; 20%), but the harmonic approximation itself wasn't tested. Converged again in cells eight times as large, in r²SCAN at the lower cutoff, 61 barriers moved by 0.10 eV (root mean square; 12% of their mean), and most where the defect rearranges the film widely. Nine more had saddles whose filled level lay over r²SCAN's conduction edge or within 0.3 eV of it, and at least four of those ionised. Even with their electrons kept at the defect, the nine fell by 25% on average (17% in HSE06 at those structures), and two by over 75%. At the same structures, 31 r²SCAN barriers differed in VASP by 0.05 eV (root mean square; 6%). Against the RPA at the same structures, 36 barriers of defects with H were on average 12% lower in r²SCAN, and 7 to 8% in HSE06 and DD-PBE0, while HISS's scattered by 12%. For 24 of bare vacancies, the root mean square difference was 5% in HSE06 and DD-PBE0, 10% in r²SCAN and 14% in HISS. ", "lab_check": "We found no measurement of single hops in a film, or of H⁻'s, so only H⁺'s long-range diffusion was tested. For H⁺ in crystalline In₂O₃, HSE06's diffusivity at 450 °C was 6 times the measured one, within our bar of 30 times, but its activation energy was 44% (0.21 eV) too high, which misses our bar of 25%. In amorphous InGaZnO₄, HSE06's diffusivity (a geometric mean of eight cells) was off from four measured ones by a factor of 12 (from the logarithms' root mean square), within the bar of 30, being about 12 times too low at 100 °C and 19 times too high at 400. Its activation energy was 54% (0.44 eV) over the slope through those four, which misses the bar of 25%, and the other methods' were 46 to 68% over. The search was widened after the first comparison, in which HSE06 had a factor of 14 and 61%. The four are from one study, by way of a later paper's figure, of films rich in H whose ratio we took to be 1:1:1, and don't lie on one line: deuterium's slope up to 200 °C is 0.89 eV, and H's from 300 °C is 1.29. In crystalline ZnO, where we set no bar as measured slopes disagree, HSE06's diffusivity at 300 °C was about 85 times two measured ones, which traps may lower. Models of films' anneals and transistors' drift that were built on like calculations have missed their tests against measurements.", "cell": {"atoms": "In24 Ga24 Zn24 O96", "side_Å": 13.19, "film's_density_g/cm³": 5.24}, "site": "cell 5, site 98, an O that was chosen at random, apart from its cell's others", "charges": [{"charge": "+1", "start": {"hydrogen_is": "a hydroxyl", "hydrogen": [{"nearest_O_Å": 0.969, "next_O_Å": 2.25, "between_those_O_Å": 2.87, "nearest_O's_metals": "Ga at 1.88 Å (4 O), In at 2.18 Å (6 O)", "Bader_charge_e": 0.6}]}, "search": "14 relaxations at neighbouring places, 38 NEBs and 50 saddles", "hops": [{"hop": "the proton moves to another O", "saddles_on_the_way": 2, "H_moves_Å": [2.93], "film's_change": {"furthest_move": "O by 0.82 Å", "move_over_0.5_Å": "1 O"}, "saddle": {"its_unstable_mode_moves_most": "H", "hydrogen": [{"nearest_O_Å": 1.227, "next_O_Å": 1.28, "between_those_O_Å": 2.49, "nearest_O's_metals": "Ga at 1.84 Å (4 O), In at 2.10 Å (5 O)", "Bader_charge_e": 0.62}], "atoms_within_3.5_Å_of_the_moving_H_xyz": "H 0.00 0.00 0.00; O 0.43 -0.12 -1.14; O -0.61 0.34 1.07; Zn -1.20 2.08 0.25; In -1.31 -0.20 -2.33; Zn -2.42 -0.51 1.13; Ga 1.88 -1.06 -1.77; Zn 0.11 -0.52 2.74; O -2.56 -0.82 -0.76; O -1.81 1.77 -1.66; O 0.63 -2.34 2.05; O 1.70 -2.61 -0.81", "imaginary_wavenumber_cm⁻¹": 1109}, "end": {"hydrogen_is": "a hydroxyl", "hydrogen": [{"nearest_O_Å": 0.992, "next_O_Å": 1.94, "between_those_O_Å": 2.89, "nearest_O's_metals": "Zn at 2.04 Å (4 O), Zn at 2.06 Å (4 O), Zn at 2.09 Å (4 O)", "Bader_charge_e": 0.62}]}, "end_over_the_start_eV": {"r²SCAN": 0.13, "HSE06": 0.07, "DD-PBE0": 0.07, "HISS": 0.05, "HSE06, relaxed": 0.07}, "barrier_eV": {"r²SCAN": 0.4, "HSE06": 0.4, "DD-PBE0": 0.45, "HISS": 0.52, "HSE06, relaxed": 0.41}, "barrier's_range_across_methods": {"eV": 0.12, "percent_of_their_mean": 27}, "zero-point_change_eV": -0.14, "rates": {"100 °C": {"prefactor_THz": 490.0, "log10_of_the_rate_per_second": {"r²SCAN": 9.3, "HSE06": 9.2, "DD-PBE0": 8.6, "HISS": 7.7, "HSE06, relaxed": 9.2}, "range_in_decades": 1.6, "H's_rate_over_D's": 5.7}, "250 °C": {"prefactor_THz": 100.0, "log10_of_the_rate_per_second": {"r²SCAN": 10.1, "HSE06": 10.1, "DD-PBE0": 9.6, "HISS": 9.0, "HSE06, relaxed": 10.1}, "range_in_decades": 1.1, "H's_rate_over_D's": 3.4}, "400 °C": {"prefactor_THz": 47.0, "log10_of_the_rate_per_second": {"r²SCAN": 10.7, "HSE06": 10.6, "DD-PBE0": 10.3, "HISS": 9.8, "HSE06, relaxed": 10.6}, "range_in_decades": 0.9, "H's_rate_over_D's": 2.6}}}, {"hop": "the proton moves to another O", "saddles_on_the_way": 1, "H_moves_Å": [1.24], "film's_change": {"furthest_move": "O by 0.75 Å", "move_over_0.5_Å": "2 O", "bonds_broken": "1 In–O", "bonds_made": "1 Zn–O"}, "saddle": {"its_unstable_mode_moves_most": "H", "hydrogen": [{"nearest_O_Å": 1.144, "next_O_Å": 1.31, "between_those_O_Å": 2.35, "nearest_O's_metals": "Ga at 1.80 Å (4 O), In at 2.11 Å (6 O)", "Bader_charge_e": 0.63}], "atoms_within_3.5_Å_of_the_moving_H_xyz": "H 0.00 0.00 0.00; O 0.48 -1.04 -0.06; O -1.12 0.68 -0.01; In -1.45 -1.38 -0.86; Zn -1.30 1.02 1.93; Ga 1.88 -2.14 -0.35; Zn -1.67 1.90 -1.44; O -0.58 -1.35 -2.81; O 2.59 0.17 -1.89; O -2.74 -1.55 0.79; Zn 1.36 -1.00 -2.83; O -0.02 2.34 -2.52; O -0.19 2.56 2.34", "imaginary_wavenumber_cm⁻¹": 874}, "end": {"hydrogen_is": "a hydroxyl", "hydrogen": [{"nearest_O_Å": 0.982, "next_O_Å": 1.81, "between_those_O_Å": 2.56, "nearest_O's_metals": "Zn at 2.03 Å (5 O), Zn at 2.07 Å (4 O), In at 2.37 Å (6 O)", "Bader_charge_e": 0.61}]}, "end_over_the_start_eV": {"r²SCAN": 0.25, "HSE06": 0.21, "DD-PBE0": 0.18, "HISS": 0.18, "HSE06, relaxed": 0.2}, "barrier_eV": {"r²SCAN": 0.64, "HSE06": 0.65, "DD-PBE0": 0.66, "HISS": 0.68, "HSE06, relaxed": 0.63}, "barrier's_range_across_methods": {"eV": 0.05, "percent_of_their_mean": 8}, "zero-point_change_eV": -0.11, "rates": {"100 °C": {"prefactor_THz": 400.0, "log10_of_the_rate_per_second": {"r²SCAN": 6.0, "HSE06": 5.9, "DD-PBE0": 5.7, "HISS": 5.4, "HSE06, relaxed": 6.1}, "range_in_decades": 0.7, "H's_rate_over_D's": 4.5}, "250 °C": {"prefactor_THz": 120.0, "log10_of_the_rate_per_second": {"r²SCAN": 8.0, "HSE06": 7.9, "DD-PBE0": 7.8, "HISS": 7.5, "HSE06, relaxed": 8.0}, "range_in_decades": 0.5, "H's_rate_over_D's": 3.0}, "400 °C": {"prefactor_THz": 68.0, "log10_of_the_rate_per_second": {"r²SCAN": 9.1, "HSE06": 9.0, "DD-PBE0": 8.9, "HISS": 8.7, "HSE06, relaxed": 9.1}, "range_in_decades": 0.4, "H's_rate_over_D's": 2.4}}}, {"hop": "the proton moves to another O", "saddles_on_the_way": 2, "H_moves_Å": [4.0], "film's_change": {"furthest_move": "O by 0.50 Å", "bonds_broken": "1 In–O", "bonds_made": "1 Zn–O"}, "saddle": {"its_unstable_mode_moves_most": "H", "hydrogen": [{"nearest_O_Å": 1.26, "next_O_Å": 1.27, "between_those_O_Å": 2.53, "nearest_O's_metals": "Ga at 1.95 Å (4 O), Zn at 2.16 Å (4 O), In at 2.46 Å (5 O)", "Bader_charge_e": 0.61}], "atoms_within_3.5_Å_of_the_moving_H_xyz": "H 0.00 0.00 0.00; O 0.03 -0.59 1.11; O 0.11 0.58 -1.13; O 1.51 -1.71 -1.14; Ga 1.59 -0.08 -2.01; Ga -1.35 -1.98 1.15; Zn -0.46 0.88 2.61; In 2.28 -1.51 0.78; Ga -0.16 -2.42 -1.61; In -1.57 0.93 -2.36; O -1.60 -2.50 -0.56; O -2.89 0.36 -0.81; O -1.69 2.06 1.68; Zn -2.94 0.71 1.08", "imaginary_wavenumber_cm⁻¹": 1233}, "end": {"hydrogen_is": "a hydroxyl", "hydrogen": [{"nearest_O_Å": 0.974, "next_O_Å": 1.91, "between_those_O_Å": 2.72, "nearest_O's_metals": "Ga at 1.92 Å (4 O), Zn at 2.14 Å (4 O)", "Bader_charge_e": 0.59}]}, "end_over_the_start_eV": {"r²SCAN": 0.36, "HSE06": 0.3, "DD-PBE0": 0.28, "HISS": 0.24, "HSE06, relaxed": 0.3}, "barrier_eV": {"r²SCAN": 0.8, "HSE06": 0.82, "DD-PBE0": 0.87, "HISS": 0.93, "HSE06, relaxed": 0.83}, "barrier's_range_across_methods": {"eV": 0.13, "percent_of_their_mean": 16}, "zero-point_change_eV": -0.13, "rates": {"100 °C": {"prefactor_THz": 300.0, "log10_of_the_rate_per_second": {"r²SCAN": 3.7, "HSE06": 3.4, "DD-PBE0": 2.8, "HISS": 1.9, "HSE06, relaxed": 3.3}, "range_in_decades": 1.8, "H's_rate_over_D's": 7.4}, "250 °C": {"prefactor_THz": 53.0, "log10_of_the_rate_per_second": {"r²SCAN": 6.1, "HSE06": 5.8, "DD-PBE0": 5.4, "HISS": 4.8, "HSE06, relaxed": 5.8}, "range_in_decades": 1.3, "H's_rate_over_D's": 3.7}, "400 °C": {"prefactor_THz": 24.0, "log10_of_the_rate_per_second": {"r²SCAN": 7.4, "HSE06": 7.2, "DD-PBE0": 6.9, "HISS": 6.4, "HSE06, relaxed": 7.2}, "range_in_decades": 1.0, "H's_rate_over_D's": 2.7}}}]}, {"charge": "−1", "start": {"hydrogen_is": "H on metal", "hydrogen": [{"nearest_O_Å": 2.258, "its_metals": "Ga at 1.61 Å (4 O), Ga at 1.79 Å (4 O)", "Bader_charge_e": -0.44}]}, "search": "22 relaxations at neighbouring places, 11 NEBs and 18 saddles", "ionising": "It can give electrons to the conduction band, as it becomes a hydroxyl. In r²SCAN the lowest such way found has its top 0.67 eV over the start. That is only an upper bound, and has no rate, since the band lies well over its true edge at this k-point.", "hops": [{"hop": "H moves among the metals", "saddles_on_the_way": 2, "H_moves_Å": [3.03], "film's_change": {"furthest_move": "O by 0.78 Å", "move_over_0.5_Å": "1 O", "bonds_broken": "1 In–O"}, "saddle": {"its_unstable_mode_moves_most": "H", "hydrogen": [{"nearest_O_Å": 2.313, "its_metals": "Ga at 1.63 Å (4 O)", "Bader_charge_e": -0.44}], "atoms_within_3.5_Å_of_the_moving_H_xyz": "H 0.00 0.00 0.00; Ga -0.49 1.36 -0.75; O 0.58 -0.45 2.19; O -1.06 0.14 -2.17; O -0.82 2.17 0.98; Ga 2.23 0.44 -1.10; O 2.02 -1.37 -0.76; O 1.27 1.99 -1.19; Ga 0.27 1.37 2.25; Zn -2.35 -0.79 -1.11; Zn 2.08 -1.37 1.21; In -0.83 -1.97 1.96; O -2.57 -1.70 0.64; O 0.95 -3.02 1.19; O 1.98 1.98 2.00", "imaginary_wavenumber_cm⁻¹": 183}, "end": {"hydrogen_is": "H on metal", "hydrogen": [{"nearest_O_Å": 2.39, "its_metals": "In at 1.96 Å (5 O), Zn at 2.10 Å (4 O), In at 2.18 Å (6 O)", "Bader_charge_e": -0.48}]}, "end_over_the_start_eV": {"r²SCAN": -0.01, "HSE06": -0.03, "DD-PBE0": -0.03, "HISS": -0.01, "HSE06, relaxed": -0.03}, "barrier_eV": {"r²SCAN": 0.57, "HSE06": 0.62, "DD-PBE0": 0.64, "HISS": 0.69, "HSE06, relaxed": 0.61}, "barrier's_range_across_methods": {"eV": 0.11, "percent_of_their_mean": 18}, "zero-point_change_eV": -0.06, "rates": {"100 °C": {"prefactor_THz": 58.0, "log10_of_the_rate_per_second": {"r²SCAN": 6.0, "HSE06": 5.5, "DD-PBE0": 5.1, "HISS": 4.5, "HSE06, relaxed": 5.5}, "range_in_decades": 1.5, "H's_rate_over_D's": 1.5}, "250 °C": {"prefactor_THz": 42.0, "log10_of_the_rate_per_second": {"r²SCAN": 8.1, "HSE06": 7.7, "DD-PBE0": 7.5, "HISS": 7.0, "HSE06, relaxed": 7.7}, "range_in_decades": 1.1, "H's_rate_over_D's": 1.3}, "400 °C": {"prefactor_THz": 36.0, "log10_of_the_rate_per_second": {"r²SCAN": 9.3, "HSE06": 8.9, "DD-PBE0": 8.8, "HISS": 8.4, "HSE06, relaxed": 9.0}, "range_in_decades": 0.9, "H's_rate_over_D's": 1.3}}}, {"hop": "from H on metal to a hydroxyl", "saddles_on_the_way": 1, "H_moves_Å": [2.83], "film's_change": {"furthest_move": "O by 0.56 Å", "move_over_0.5_Å": "1 O", "bonds_broken": "1 Ga–O"}, "saddle": {"its_unstable_mode_moves_most": "H", "hydrogen": [{"nearest_O_Å": 1.298, "next_O_Å": 2.55, "between_those_O_Å": 3.37, "nearest_O's_metals": "Ga at 1.97 Å (4 O), In at 2.05 Å (5 O), In at 2.20 Å (5 O)", "Bader_charge_e": 0.01}], "atoms_within_3.5_Å_of_the_moving_H_xyz": "H 0.00 0.00 0.00; O -0.42 1.12 -0.50; Ga 0.67 -1.45 0.32; Ga -1.87 0.06 0.31; In 0.81 2.32 0.63; O 1.52 -1.46 -1.44; O -2.34 -1.47 -0.63; O 2.36 -1.21 1.13; O -2.12 0.53 2.07; In 0.19 1.86 -2.48; O -0.75 0.03 -3.06; O 2.85 1.53 0.23; O -3.05 1.12 -0.73; O 0.64 -3.29 0.55; O 0.56 0.26 3.33; In 3.36 -0.42 -0.55", "imaginary_wavenumber_cm⁻¹": 970}, "end": {"hydrogen_is": "a hydroxyl", "hydrogen": [{"nearest_O_Å": 0.988, "next_O_Å": 1.76, "between_those_O_Å": 2.74, "nearest_O's_metals": "In at 2.09 Å (5 O), In at 2.19 Å (5 O), Ga at 2.32 Å (4 O)", "Bader_charge_e": 0.6}], "trapped_electrons": {"of_the_highest_filled_level": "Ga with 3 O has 21% (and gains 0.70 e), Ga with 4 O has 14% (and gains 0.43 e)", "closest_of_those_metals": "Ga–Ga at 2.42 Å, against 3.06 in the perfect film"}}, "end_over_the_start_eV": {"r²SCAN": 0.47, "HSE06": 0.44, "DD-PBE0": 0.5, "HISS": 0.57, "HSE06, relaxed": 0.44}, "barrier_eV": {"r²SCAN": 1.54, "HSE06": 1.53, "DD-PBE0": 1.57, "HISS": 1.62, "HSE06, relaxed": 1.54}, "barrier's_range_across_methods": {"eV": 0.09, "percent_of_their_mean": 6}, "zero-point_change_eV": -0.07, "rates": {"100 °C": {"prefactor_THz": 230.0, "log10_of_the_rate_per_second": {"r²SCAN": -6.4, "HSE06": -6.3, "DD-PBE0": -6.9, "HISS": -7.6, "HSE06, relaxed": -6.4}, "range_in_decades": 1.3, "H's_rate_over_D's": 3.0}, "250 °C": {"prefactor_THz": 110.0, "log10_of_the_rate_per_second": {"r²SCAN": -0.8, "HSE06": -0.7, "DD-PBE0": -1.1, "HISS": -1.6, "HSE06, relaxed": -0.8}, "range_in_decades": 0.9, "H's_rate_over_D's": 2.1}, "400 °C": {"prefactor_THz": 79.0, "log10_of_the_rate_per_second": {"r²SCAN": 2.4, "HSE06": 2.4, "DD-PBE0": 2.1, "HISS": 1.7, "HSE06, relaxed": 2.4}, "range_in_decades": 0.7, "H's_rate_over_D's": 1.8}}}]}], "note_on_the_runs": "A run of rough relaxations has up to four, with the time of all and the steps of the longest.", "run_times": ["rough r²SCAN relaxations of a search, in our DFT code, 11 runs (169 atoms): 117 to 648 s each on 8 vCPUs (AMD EPYC).", "rough r²SCAN bands, with their saddles and descents, in our DFT code, 49 runs (169 atoms): 370 to 2,295 s each on 8 vCPUs (AMD EPYC).", "r²SCAN saddle search and single point, in our DFT code, 6 runs (169 atoms): 277 to 383 s each on 8 vCPUs (AMD EPYC).", "single points in HSE06, DD-PBE0, HISS, with the search for lower states, in our DFT code, 10 runs (169 atoms): 39 to 54 s each on one H200.", "HSE06 saddle search and single point, in our DFT code, 5 runs (169 atoms): 33 to 37 s each on one H200.", "r²SCAN relaxation and single point, in our DFT code, 5 runs (169 atoms): 237 to 301 s each on 8 vCPUs (AMD EPYC).", "HSE06 relaxation and single point, in our DFT code, 5 runs (169 atoms): 25 to 31 s each on one H200.", "the whole cell's rough r²SCAN force constants, by finite differences, in our DFT code, 7 runs (169 atoms): 176 to 213 s each on one H200.", "the whole cell's rough r²SCAN force constants, by finite differences, in our DFT code (169 atoms): 209 s on one H100.", "single points in r²SCAN, HSE06, DD-PBE0, HISS, with the search for lower states, in our DFT code, 2 runs (169 atoms): 41 to 54 s each on one H100."]}